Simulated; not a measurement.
{"formula": "C22H14N4O4", "space_group": "P-1", "property": "effective masses", "method": {"name": "r²SCAN+rVV10 without spin–orbit coupling or phonons, as the bare bands' conductivity masses, averaged over each edge's carriers at 300 K", "program": "The DFT code and BoltzTraP2 26.3.1"}, "notes": ["A carrier's mass is the harmonic mean over directions.", "The distance to the next band is the least at one k-point, among the states within 0.1 eV of the edge.", "Values are capped at 50 mₑ. A heavier mass is only rough, and the interpolation's noise can make it far too light.", "Coordinates of k are in the reciprocal axes of the conventional cell."], "caution": "The crystal's structure or ground state is in some doubt; see the notes after the results.", "structure": {"cell": {"a": 4.301, "b": 6.616, "c": 16.579, "alpha": 101.43, "beta": 90.5, "gamma": 105.57}, "sites": [["C", "2i", 0.0239, 0.3335, 0.4351], ["C", "2i", 0.0298, 0.9362, 0.162], ["C", "2i", 0.056, 0.1708, 0.3692], ["C", "2i", 0.0842, 0.809, 0.0872], ["C", "2i", 0.0973, 0.4991, 0.5804], ["C", "2i", 0.0973, 0.0362, 0.312], ["C", "2i", 0.1202, 0.3354, 0.5166], ["C", "2i", 0.1406, 0.9002, 0.2387], ["C", "2i", 0.232, 0.6497, 0.0873], ["C", "2i", 0.2858, 0.7362, 0.2376], ["C", "2i", 0.3287, 0.6114, 0.1625], ["H", "2i", 0.0002, 0.8363, 0.0295], ["H", "2i", 0.1756, 0.5008, 0.6428], ["H", "2i", 0.1721, 0.827, 0.7841], ["H", "2i", 0.2223, 0.8897, 0.8888], ["H", "2i", 0.2161, 0.208, 0.529], ["H", "2i", 0.2757, 0.5541, 0.03], ["H", "2i", 0.3669, 0.7055, 0.2947], ["O", "2i", 0.4357, 0.5887, 0.7718], ["O", "2i", 0.4882, 0.667, 0.9059], ["N", "2i", 0.1204, 0.9121, 0.8375], ["N", "2i", 0.4766, 0.4436, 0.1617]], "relaxed_in": "r²SCAN+rVV10", "starting_structure": "a measured one from the Crystallography Open Database"}, "values": {"electron_mass_mₑ": 4.3, "electron_masses_by_direction_mₑ": {"at 13° from b": 2.1, "at 15° from the normal to the bc plane": 5.4, "at 6° from the normal to the ab plane": 32}, "electron_density_of_states_mass_mₑ": 7.4, "effective_density_of_conduction_states_at_300_K_per_cm3": 5e+20, "conduction_bottom_at": "near k = (0.39, 0.11, −0.42)", "distance_to_the_next_conduction_band_eV": 0.0, "hole_mass_mₑ": 3.9, "hole_masses_by_direction_mₑ": {"at 4° from a": 1.4, "at 12° from the normal to the ac plane": 12, "normal to the ab plane": "over 50"}, "hole_density_of_states_mass_mₑ": 5.0, "effective_density_of_valence_states_at_300_K_per_cm3": 2.8e+20, "valence_top_at": "zone-boundary point k = (0.5, 0, −0.5)", "distance_to_the_next_valence_band_eV": 0.42}, "ground_state": {"method": "r²SCAN+rVV10", "program": "dft", "energy_above_hull_meV_per_atom": 414, "magnetic_order": "none"}, "notes_on_the_results": {"notes": ["Holes, whose edge lies at the zone-boundary point k = (0.5, 0, −0.5): 1.44 mₑ at 4° from a, 12.4 at 12° from the normal to the ac plane and 430 normal to the ab plane, with a harmonic mean of 3.87. Their density-of-states mass, with all bands and valleys, is 5.03 mₑ. At the edge's own wavevector, the next band lies 0.42 eV lower. Among the states within 0.1 eV of the edge, that vertical distance is no smaller.", "The remaining notes are on the crystal's structure and ground state.", "In our tests on crystals of molecules, so narrow a gap in r²SCAN+rVV10 was typically 25 to 40% narrower than HSE06's, which may itself be too narrow."], "on_the_method": {"known_error": "We have no test on crystals of molecules or on bands as narrow as its electrons' and holes', whose masses depend strongly on the functional, and whose real carriers often hop as small polarons."}}, "run_times": {"this_property": ["r²SCAN+rVV10 single point with band energies, 6 runs (44 atoms, 24 k-points): from 6 s (bands at 1 k-point) to 31 s (bands at 320 k-points) on 16 vCPUs (AMD EPYC), summing to 2.2 min.", "BoltzTraP2, band interpolation and Boltzmann transport (44 atoms, 5 bands, 602 irreducible k-points): 6 s on 4 vCPUs (Intel Xeon).", "Together these used 36 vCPU-minutes."]}}